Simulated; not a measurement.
{"material": "amorphous In₅₈Zn₃₇Ga₅ oxide", "family": "amorphous oxide semiconductors", "design": {"base": "In", "second": "Zn", "second_percent": 37, "third": "Ga", "third_percent": 5, "fourth": null, "fourth_percent": 0}, "nominal_atomic_percent": {"Ga": 2.16, "In": 25.05, "O": 56.8, "Zn": 15.98}, "method": "One cell of this glass, which learned potentials quenched from the melt and DFT then relaxed. One cell's values scatter about the glass's. Springs kept the hot anions from pairing. So fast a quench leaves more disorder than a real glass has, and the composition may really crystallise or unmix. VASP then calculated the cells in r²SCAN+rVV10 at one k-point, without spin. A cell counts as relaxed if no force is over 0.15 eV/Å. A learned potential proposes how the ions follow a strain or a field, and directions in which it slides are pinned. That can leave one cell's modulus a fifth too high. The moduli are Voigt's averages, an upper bound. Neighbours are counted within 1.32 times the cation's usual distance to its three nearest anions, and their means are over the cations. The mean bond length averages each kind of bond's median. The formation energy is from the elements' crystals and molecules, whose runs had their own cutoff and k-meshes, with no correction. The electrons' responses are plain r²SCAN's. ε∞ is from our DFT code, by perturbation theory on a 3×3×3 mesh, with the cells as VASP had relaxed them. The ions' part of κ is VASP's, with Born charges from a finite field at one k-point. The spectrum is VASP's, of independent electrons on a 3×3×3 mesh, with the empty bands raised by HSE06's shift. Tauc's line is fitted where α is 30,000 to 200,000 per cm, and no gap is given where it ends well below the cells' lowest transitions. The index is at 633 nm, from our DFT code's ε∞, with that spectrum's dispersion.", "check_against_measurements": {"summary": "Against measurements on dense films and bulk glasses of oxides and oxynitrides, this method's mean error, and its root-mean-square error in a change, were: density 1% low and 5% (45 cases); Young's modulus 18% low and 21% (29 cases); index 1% high and 3% (34 cases); dielectric constant κ 3% low and 37% (76 cases); Tauc gap 13% low and 23% (31 cases, and 1 with no value). Over amorphous materials of all sorts, they were 1% high and 2% for 50 bond lengths, and 1% high and 13% for 53 coordination numbers. No formation energy or thermal conductivity was compared. Those cases had ε∞ from VASP's finite field at one k-point, so the index and κ with our DFT code's ε∞ haven't been compared with measurements.", "properties": {"density": {"bar": "met", "least_change_taken_as_resolved": "12%"}, "Young's modulus": {"bar": "missed, with an error in a change of 21% (23% among films), against a bar of 11% and 64% for predicting no change", "least_change_taken_as_resolved": "26%"}, "refractive index": {"bar": "missed, with an error in a change of 4.1% among films, against a bar of 3.5% and 19% for predicting no change", "least_change_taken_as_resolved": "7%"}, "dielectric constant κ": {"bar": "missed, with an error in a change of 37% (45% among films), against a bar of 15% and 90% for predicting no change", "least_change_taken_as_resolved": "57%"}, "mean bond length": {"bar": "missed, with an error in a change of 2.7% among films, against a bar of 2% and 22% for predicting no change", "least_change_taken_as_resolved": "4%"}, "mean coordination number": {"bar": "missed, with an error in a change of 13% (15% among films), against a bar of 10% and 69% for predicting no change", "least_change_taken_as_resolved": "17%"}}}, "atoms_in_the_cell": {"Ga": 3, "In": 25, "O": 58, "Zn": 16}, "density_g_per_cm3": 6.609, "youngs_modulus_gpa": 108.218, "mean_coordination": 5.273, "mean_bond_length_angstrom": 2.103, "formation_energy_ev_per_atom": -1.727, "static_dielectric_constant": 17.656, "refractive_index": 2.213, "bulk_modulus_gpa": 122.842, "shear_modulus_gpa": 39.987, "electronic_dielectric_constant": 4.562, "hse06_gap_between_levels_at_gamma_ev": 2.077, "failures": [], "structure_from_the_learned_potential": {"cubic_cell_side_angstrom": 10.848, "positions_angstrom": {"Ga": [[4.394, 3.396, 3.655], [6.304, 7.3, 6.206], [9.556, 2.026, 5.637]], "In": [[9.494, 2.357, 1.645], [5.214, 8.76, 10.688], [3.276, 0.412, 8.033], [7.081, 7.526, 3.064], [8.778, 7.85, 10.252], [9.675, 9.725, 3.263], [8.88, 3.963, 10.122], [7.462, 1.318, 3.767], [0.779, 9.346, 8.759], [8.934, 8.265, 6.625], [0.581, 2.449, 8.859], [9.546, 6.075, 1.665], [9.164, 5.253, 7.295], [1.704, 8.103, 1.211], [2.414, 8.62, 5.066], [5.943, 1.98, 10.622], [9.009, 0.353, 8.874], [3.531, 7.43, 8.352], [4.618, 10.323, 2.422], [1.744, 0.697, 3.299], [6.197, 5.415, 9.196], [6.374, 2.422, 7.41], [7.309, 4.351, 4.554], [1.1, 5.619, 9.945], [4.043, 5.418, 0.806]], "O": [[4.091, 1.558, 9.662], [2.252, 2.294, 7.58], [7.589, 5.921, 5.922], [8.596, 0.361, 2.086], [4.957, 3.845, 7.879], [1.971, 9.935, 6.996], [5.329, 6.514, 7.545], [0.41, 9.141, 4.71], [6.968, 8.893, 6.844], [6.172, 3.097, 3.148], [0.659, 9.794, 1.996], [7.935, 5.556, 2.93], [9.976, 9.778, 10.146], [1.932, 3.537, 10.278], [5.291, 4.046, 10.687], [7.78, 5.795, 10.766], [7.616, 2.931, 0.684], [4.391, 9.409, 8.775], [2.651, 7.335, 3.317], [8.726, 8.193, 4.467], [0.032, 5.923, 3.272], [5.084, 0.702, 6.958], [7.448, 2.5, 5.665], [10.17, 4.234, 0.92], [5.904, 0.069, 3.916], [10.05, 1.539, 7.439], [7.026, 1.012, 8.855], [7.201, 9.228, 10.024], [8.713, 8.196, 1.753], [10.524, 4.476, 8.82], [3.478, 2.112, 4.572], [5.438, 5.961, 2.195], [2.111, 6.075, 0.934], [9.87, 1.823, 10.224], [1.544, 0.308, 9.685], [4.833, 4.814, 4.825], [5.987, 8.786, 1.825], [10.625, 7.029, 0.129], [3.234, 1.172, 1.833], [3.225, 10.246, 4.112], [4.726, 6.775, 10.12], [7.65, 4.028, 8.403], [0.69, 1.451, 4.996], [3.177, 4.062, 2.376], [2.526, 5.369, 8.222], [9.069, 0.354, 4.863], [8.634, 7.021, 8.335], [0.619, 1.672, 1.765], [3.385, 9.359, 0.83], [9.852, 3.839, 5.959], [1.833, 7.801, 9.551], [2.985, 7.106, 6.294], [1.643, 4.542, 5.002], [5.62, 7.702, 4.577], [9.098, 2.953, 3.635], [10.599, 6.694, 6.407], [5.724, 0.208, 0.724], [10.014, 9.766, 7.479]], "Zn": [[0.209, 0.158, 0.442], [4.196, 5.121, 6.613], [10.503, 7.267, 4.556], [7.441, 10.049, 1.024], [1.479, 5.77, 6.555], [6.75, 4.563, 1.544], [1.962, 5.468, 3.164], [0.256, 10.686, 6.076], [4.381, 6.486, 3.774], [6.14, 10.092, 8.07], [10.567, 4.29, 4.276], [4.552, 0.574, 5.149], [2.01, 2.765, 5.717], [3.14, 0.357, 0.065], [3.402, 3.396, 8.953], [2.154, 2.812, 1.2]]}}, "structure_relaxed_by_dft": {"cubic_cell_side_angstrom": 10.828, "positions_angstrom": {"Ga": [[4.404, 3.399, 3.685], [6.273, 7.31, 6.191], [9.513, 2.029, 5.634]], "In": [[9.499, 2.331, 1.599], [5.183, 8.727, 10.671], [3.268, 0.397, 8.028], [7.034, 7.469, 3.052], [8.774, 7.868, 10.239], [9.647, 9.694, 3.24], [8.867, 3.967, 10.087], [7.45, 1.289, 3.741], [0.754, 9.312, 8.713], [8.913, 8.322, 6.563], [0.599, 2.462, 8.856], [9.515, 6.058, 1.637], [9.169, 5.324, 7.298], [1.687, 8.072, 1.323], [2.382, 8.626, 5.073], [5.923, 1.967, 10.629], [9.005, 0.388, 8.852], [3.538, 7.414, 8.309], [4.599, 10.272, 2.424], [1.772, 0.758, 3.315], [6.183, 5.391, 9.196], [6.376, 2.402, 7.405], [7.507, 4.311, 4.611], [1.108, 5.635, 9.921], [4.059, 5.425, 0.839]], "O": [[4.084, 1.545, 9.658], [2.265, 2.279, 7.58], [7.57, 5.955, 5.922], [8.585, 0.352, 2.065], [4.995, 3.826, 7.932], [1.96, 9.929, 6.957], [5.336, 6.506, 7.55], [0.379, 9.11, 4.699], [6.942, 8.921, 6.812], [6.199, 3.116, 3.203], [0.656, 9.789, 2.024], [7.946, 5.523, 2.933], [9.952, 9.771, 10.114], [1.935, 3.552, 10.254], [5.307, 4.038, 10.726], [7.804, 5.82, 10.71], [7.617, 2.919, 0.678], [4.363, 9.389, 8.765], [2.606, 7.327, 3.316], [8.695, 8.159, 4.431], [0.036, 5.893, 3.231], [5.07, 0.704, 6.966], [7.423, 2.408, 5.653], [10.171, 4.229, 0.892], [5.892, 0.052, 3.902], [9.998, 1.653, 7.438], [7.023, 1.018, 8.868], [7.156, 9.209, 9.984], [8.672, 8.197, 1.732], [10.532, 4.496, 8.777], [3.461, 2.079, 4.554], [5.434, 5.938, 2.257], [2.127, 6.072, 0.921], [9.876, 1.827, 10.208], [1.537, 0.291, 9.649], [4.716, 4.807, 4.875], [5.954, 8.738, 1.817], [10.64, 7.057, 0.166], [3.256, 1.171, 1.828], [3.212, 10.227, 4.105], [4.705, 6.746, 10.108], [7.664, 4.047, 8.364], [0.661, 1.505, 4.994], [3.183, 4.046, 2.383], [2.577, 5.307, 8.147], [9.068, 0.324, 4.853], [8.711, 7.113, 8.303], [0.645, 1.678, 1.763], [3.344, 9.313, 0.828], [9.572, 3.936, 5.811], [1.784, 7.714, 9.398], [2.99, 7.104, 6.256], [1.585, 4.499, 4.988], [5.575, 7.727, 4.567], [9.108, 2.899, 3.583], [10.611, 6.712, 6.381], [5.716, 0.199, 0.748], [9.983, 9.826, 7.442]], "Zn": [[0.23, 0.135, 0.45], [4.158, 5.073, 6.668], [10.473, 7.218, 4.522], [7.425, 10.005, 1.026], [1.488, 5.771, 6.521], [6.725, 4.481, 1.628], [1.954, 5.436, 3.138], [0.241, 10.678, 6.014], [4.332, 6.467, 3.843], [6.15, 10.066, 8.112], [10.589, 4.207, 4.214], [4.559, 0.544, 5.158], [2.043, 2.761, 5.735], [3.124, 0.338, 0.07], [3.411, 3.386, 8.952], [2.184, 2.804, 1.178]]}}, "run_times": ["r²SCAN response to a field in our DFT code, 4 runs (97 to 102 atoms): 27 to 34 s each on one H100."]}